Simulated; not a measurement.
{"formula": "CaSiO3", "space_group": "P-1", "property": "phonon spectrum", "method": {"name": "harmonic phonons by finite displacements in r²SCAN", "program": "The DFT code for the forces and phonopy 4.13 for the interpolation, with our own scripts for the force constants and sums", "known_error": "In our tests of r²SCAN on insulators without moments, the highest optical frequency at Γ, without any longitudinal shift, was typically 1.3% from the measured one (91 crystals) and the entropy at 298 K 1.2% (62), with nine in ten within about 6 and 4%, but one soft polar mode was 30% too low."}, "notes": ["The force constants are from frozen waves at 8 distinct wavevectors, on a superlattice that is at least 14 Å across.", "The LO–TO splitting is from Born charges and ε∞ found by perturbation theory with r²SCAN.", "The optical frequencies at Γ are without the shift of the longitudinal modes.", "The sums over the modes are given whether or not the crystal survives to each temperature, and leave out anharmonicity and thermal expansion.", "An instability between the calculated wavevectors could be missed, as could a weak one to a uniform strain.", "The Debye temperature is that of a Debye spectrum with the same mean frequency, and can lie far from the usual one, which rests on the sound waves.", "The dispersion's lines are in the reciprocal axes of the conventional cell, and run from Γ up to the wave that doubles the primitive cell. A point with * is interpolated, which is least sure for the lowest branches, and can make a real mode imaginary. At ζ = 0 the longitudinal modes have their shift for that direction.", "Wavevectors q are in the reciprocal axes of the conventional cell.", "The remaining notes are on the crystal's structure and ground state.", "The gap in r²SCAN is typically 20 to 30% too narrow, by our tests."], "values": {"has_imaginary_modes": false, "highest_frequency_cm-1": 1135, "optical_frequencies_at_gamma_cm-1": [81, 102, 108, 109, 111, 135, 145, 149, 154, 158, 166, 166, 168, 178, 182, 190, 199, 209, 212, 223, 224, 234, 237, 249, 250, 252, 266, 266, 274, 277, 281, 289, 291, 300, 303, 303, 318, 326, 327, 330, 335, 339, 342, 387, 390, 391, 402, 405, 411, 441, 441, 448, 456, 464, 470, 473, 485, 493, 502, 506, 507, 556, 575, 632, 637, 682, 686, 688, 707, 890, 892, 901, 907, 935, 936, 954, 968, 998, 1007, 1012, 1020, 1024, 1026, 1043, 1068, 1070, 1070], "highest_longitudinal_frequency_at_gamma_cm-1": 1135, "frequencies_at_zone_boundary_cm-1": {"q = (0, 0, 1/2)": [53, 82, 88, 89, 102, 103, 116, 120, 122, 135, 140, 154, 158, 159, 170, 175, 180, 181, 186, 190, 200, 212, 215, 232, 232, 240, 247, 250, 254, 267, 270, 279, 280, 288, 291, 297, 300, 307, 312, 316, 325, 331, 333, 335, 343, 344, 376, 398, 399, 403, 406, 412, 440, 442, 453, 461, 465, 472, 486, 486, 489, 504, 506, 513, 565, 576, 627, 643, 682, 686, 690, 707, 893, 899, 903, 908, 935, 936, 961, 968, 998, 1008, 1009, 1020, 1024, 1028, 1068, 1070, 1071, 1133], "q = (1/2, 0, 0)": [78, 81, 87, 90, 107, 119, 120, 137, 139, 152, 155, 158, 164, 168, 180, 182, 186, 196, 202, 209, 209, 218, 219, 231, 233, 238, 242, 247, 250, 250, 261, 261, 268, 277, 290, 291, 299, 308, 309, 319, 320, 329, 332, 340, 343, 365, 387, 389, 394, 395, 414, 427, 442, 442, 451, 460, 464, 467, 470, 484, 492, 501, 505, 505, 557, 564, 631, 653, 681, 687, 687, 704, 900, 900, 907, 909, 936, 937, 957, 974, 1008, 1015, 1018, 1021, 1031, 1049, 1058, 1069, 1069, 1088], "q = (0, 1/2, 0)": [83, 85, 94, 110, 112, 118, 126, 130, 133, 136, 141, 145, 154, 157, 169, 174, 178, 179, 186, 198, 205, 205, 214, 225, 234, 235, 238, 243, 261, 265, 269, 273, 274, 279, 288, 290, 300, 306, 307, 314, 331, 332, 337, 341, 344, 350, 368, 371, 391, 401, 414, 418, 428, 437, 452, 454, 455, 461, 498, 501, 520, 521, 538, 558, 570, 571, 626, 631, 649, 654, 720, 723, 878, 881, 921, 926, 936, 937, 979, 986, 1006, 1008, 1013, 1022, 1025, 1026, 1049, 1058, 1074, 1096], "q = (0, 1/2, 1/2)": [85, 90, 94, 95, 105, 108, 122, 125, 126, 132, 132, 149, 157, 159, 167, 171, 175, 181, 206, 207, 214, 217, 220, 224, 231, 245, 247, 253, 254, 259, 264, 268, 277, 279, 281, 288, 290, 295, 308, 309, 330, 336, 337, 340, 344, 356, 373, 382, 399, 406, 412, 416, 425, 440, 441, 450, 454, 456, 492, 493, 523, 524, 539, 560, 562, 567, 624, 629, 648, 653, 721, 722, 884, 885, 922, 923, 930, 930, 984, 990, 996, 999, 1009, 1011, 1026, 1030, 1060, 1072, 1080, 1094], "q = (1/2, 0, 1/2)": [93, 101, 104, 112, 113, 126, 126, 129, 143, 145, 152, 156, 162, 162, 170, 176, 184, 200, 202, 205, 211, 218, 221, 225, 236, 239, 242, 247, 255, 255, 263, 264, 271, 272, 276, 288, 293, 296, 309, 314, 323, 329, 335, 348, 349, 363, 386, 390, 393, 400, 418, 422, 440, 445, 451, 459, 463, 466, 479, 487, 492, 499, 505, 505, 558, 559, 640, 645, 680, 687, 688, 704, 902, 906, 910, 910, 936, 937, 954, 970, 1000, 1003, 1010, 1017, 1026, 1028, 1068, 1069, 1080, 1116], "q = (1/2, 1/2, 1/2)": [95, 102, 111, 117, 117, 118, 125, 127, 129, 138, 153, 154, 164, 172, 179, 194, 198, 201, 205, 212, 212, 214, 224, 228, 230, 235, 247, 249, 256, 261, 263, 264, 271, 274, 278, 280, 283, 286, 291, 291, 329, 336, 347, 349, 359, 359, 372, 374, 399, 403, 413, 422, 428, 444, 446, 447, 455, 458, 495, 501, 509, 512, 538, 539, 556, 557, 628, 630, 648, 650, 722, 725, 894, 898, 909, 909, 933, 937, 990, 994, 998, 1000, 1004, 1006, 1030, 1043, 1063, 1070, 1081, 1085], "q = (1/2, 1/2, 0)": [102, 104, 115, 119, 121, 125, 131, 133, 137, 137, 144, 150, 157, 165, 174, 186, 190, 199, 206, 211, 222, 225, 225, 232, 234, 236, 245, 250, 252, 254, 258, 263, 268, 272, 277, 279, 284, 289, 297, 300, 327, 333, 342, 342, 356, 363, 371, 375, 400, 406, 412, 413, 429, 433, 452, 452, 464, 465, 491, 496, 515, 516, 534, 538, 560, 560, 629, 631, 647, 649, 721, 727, 888, 893, 909, 912, 933, 939, 983, 987, 1012, 1013, 1020, 1022, 1030, 1035, 1050, 1056, 1078, 1085]}, "dispersion_cm-1": {"(ζ, 0, 0)": {"ζ = 0": [0, 0, 0, 81, 102, 108, 109, 111, 135, 149, 150, 156, 158, 166, 167, 168, 178, 183, 190, 199, 210, 214, 223, 224, 235, 237, 249, 250, 252, 266, 268, 274, 280, 281, 291, 296, 300, 303, 318, 326, 327, 330, 335, 339, 342, 357, 387, 390, 393, 402, 407, 411, 441, 442, 448, 464, 467, 473, 476, 485, 493, 504, 506, 508, 556, 575, 632, 648, 682, 686, 689, 707, 890, 901, 906, 907, 935, 936, 968, 977, 998, 1012, 1020, 1025, 1026, 1043, 1065, 1068, 1070, 1087], "ζ = 1/4*": [40, 46, 88, 92, 104, 110, 115, 134, 136, 143, 149, 156, 159, 169, 172, 175, 177, 188, 200, 203, 206, 210, 222, 228, 233, 241, 245, 247, 253, 260, 265, 270, 272, 282, 288, 296, 302, 306, 310, 323, 326, 331, 333, 341, 344, 356, 386, 390, 392, 399, 410, 419, 441, 445, 448, 462, 464, 470, 475, 484, 493, 503, 505, 506, 556, 569, 631, 651, 681, 687, 688, 705, 894, 903, 904, 908, 935, 936, 963, 974, 1004, 1013, 1019, 1022, 1029, 1045, 1062, 1069, 1070, 1087], "ζ = 1/2": [78, 81, 87, 90, 107, 119, 120, 137, 139, 152, 155, 158, 164, 168, 180, 182, 186, 196, 202, 209, 209, 218, 219, 231, 233, 238, 242, 247, 250, 250, 261, 261, 268, 277, 290, 291, 299, 308, 309, 319, 320, 329, 332, 340, 343, 365, 387, 389, 394, 395, 414, 427, 442, 442, 451, 460, 464, 467, 470, 484, 492, 501, 505, 505, 557, 564, 631, 653, 681, 687, 687, 704, 900, 900, 907, 909, 936, 937, 957, 974, 1008, 1015, 1018, 1021, 1031, 1049, 1058, 1069, 1069, 1088]}, "(0, ζ, 0)": {"ζ = 0": [0, 0, 0, 81, 102, 108, 109, 111, 139, 145, 149, 155, 158, 166, 166, 168, 178, 182, 190, 199, 209, 212, 223, 235, 235, 239, 249, 252, 253, 266, 267, 274, 281, 283, 291, 296, 300, 303, 306, 318, 326, 328, 330, 335, 339, 343, 387, 391, 393, 402, 408, 411, 441, 444, 454, 464, 467, 473, 485, 493, 498, 505, 506, 552, 563, 575, 632, 637, 685, 686, 690, 707, 890, 892, 907, 908, 936, 953, 968, 995, 998, 1008, 1013, 1020, 1025, 1031, 1043, 1070, 1070, 1094], "ζ = 1/4*": [46, 55, 91, 98, 102, 109, 117, 125, 130, 138, 146, 150, 154, 160, 166, 171, 181, 183, 186, 200, 204, 211, 216, 225, 228, 239, 248, 254, 258, 267, 268, 274, 277, 285, 290, 291, 294, 305, 309, 317, 329, 332, 333, 337, 341, 347, 375, 381, 392, 406, 414, 418, 424, 433, 446, 462, 474, 476, 485, 491, 506, 513, 528, 556, 568, 569, 628, 633, 664, 669, 707, 719, 883, 885, 914, 918, 932, 955, 964, 995, 1001, 1007, 1017, 1019, 1023, 1032, 1041, 1067, 1072, 1095], "ζ = 1/2": [83, 85, 94, 110, 112, 118, 126, 130, 133, 136, 141, 145, 154, 157, 169, 174, 178, 179, 186, 198, 205, 205, 214, 225, 234, 235, 238, 243, 261, 265, 269, 273, 274, 279, 288, 290, 300, 306, 307, 314, 331, 332, 337, 341, 344, 350, 368, 371, 391, 401, 414, 418, 428, 437, 452, 454, 455, 461, 498, 501, 520, 521, 538, 558, 570, 571, 626, 631, 649, 654, 720, 723, 878, 881, 921, 926, 936, 937, 979, 986, 1006, 1008, 1013, 1022, 1025, 1026, 1049, 1058, 1074, 1096]}, "(0, 0, ζ)": {"ζ = 0": [0, 0, 0, 81, 102, 108, 109, 111, 136, 147, 149, 155, 158, 166, 166, 168, 178, 185, 190, 199, 209, 212, 223, 224, 235, 244, 249, 252, 263, 266, 269, 275, 281, 286, 291, 291, 302, 303, 318, 322, 326, 328, 335, 336, 339, 343, 387, 390, 394, 402, 410, 411, 441, 442, 448, 464, 467, 473, 485, 488, 493, 502, 506, 507, 568, 575, 632, 637, 682, 686, 688, 707, 890, 899, 903, 907, 935, 936, 964, 968, 998, 1009, 1016, 1020, 1025, 1043, 1045, 1068, 1070, 1135], "ζ = 1/4*": [34, 51, 78, 86, 98, 103, 109, 119, 130, 132, 139, 153, 157, 161, 169, 173, 175, 190, 193, 197, 209, 217, 221, 224, 229, 240, 249, 254, 259, 262, 270, 278, 279, 284, 289, 298, 303, 303, 316, 317, 326, 330, 333, 336, 340, 344, 380, 394, 399, 402, 407, 412, 440, 443, 449, 463, 464, 477, 483, 488, 489, 505, 507, 510, 566, 575, 629, 641, 682, 687, 688, 707, 892, 899, 903, 907, 935, 936, 963, 968, 998, 1009, 1015, 1018, 1024, 1030, 1063, 1068, 1071, 1134], "ζ = 1/2": [53, 82, 88, 89, 102, 103, 116, 120, 122, 135, 140, 154, 158, 159, 170, 175, 180, 181, 186, 190, 200, 212, 215, 232, 232, 240, 247, 250, 254, 267, 270, 279, 280, 288, 291, 297, 300, 307, 312, 316, 325, 331, 333, 335, 343, 344, 376, 398, 399, 403, 406, 412, 440, 442, 453, 461, 465, 472, 486, 486, 489, 504, 506, 513, 565, 576, 627, 643, 682, 686, 690, 707, 893, 899, 903, 908, 935, 936, 961, 968, 998, 1008, 1009, 1020, 1024, 1028, 1068, 1070, 1071, 1133]}}, "density_of_states": {"bin_width_cm-1": 100, "percent_of_modes": [3, 18, 21, 12, 13, 6, 5, 2, 2, 8, 10, 0]}, "mean_frequency_cm-1": 458, "mean_frequency_by_element_cm-1": {"Ca": 227, "Si": 593, "O": 490}, "debye_temperature_of_the_mean_frequency_K": 879, "widest_gap_cm-1": 151, "branch_groups": [{"branches": 66, "range_cm-1": [0, 576], "kinetic_energy_percent": {"O": 59, "Ca": 27, "Si": 14}}, {"branches": 6, "range_cm-1": [623, 727], "kinetic_energy_percent": {"Si": 54, "O": 45}}, {"branches": 18, "range_cm-1": [878, 1135], "kinetic_energy_percent": {"O": 69, "Si": 31}}], "zero_point_energy_meV_per_atom": 85.2, "vibrational_free_energy_meV_per_atom": {"50 K": 85, "100 K": 84, "200 K": 77, "298 K": 63, "600 K": -11, "1000 K": -162}, "vibrational_entropy_J_per_K_mol_atoms": {"50 K": 0.7, "100 K": 3.5, "200 K": 10.3, "298 K": 16.3, "600 K": 30.1, "1000 K": 41.8}, "isochoric_heat_capacity_J_per_K_mol_atoms": {"50 K": 2.0, "100 K": 6.5, "200 K": 13.2, "298 K": 17.0, "600 K": 22.0, "1000 K": 23.7}, "isochoric_specific_heat_at_298_K_J_per_g_K": 0.73, "mean_on_site_force_constant_N_per_m": {"Ca": 142, "Si": 752, "O": 315}, "rms_displacement_along_one_axis_at_298_K_Å": {"Ca": 0.08, "Si": 0.068, "O": 0.092}, "rms_displacement_along_one_axis_at_0_K_Å": {"Ca": 0.047, "Si": 0.041, "O": 0.058}, "rms_displacement_by_axis_at_298_K_Å": {"Ca": {"a": 0.081, "b": 0.077, "c": 0.082}, "Si": {"a": 0.07, "b": 0.065, "c": 0.069}, "O": {"a": 0.096, "b": 0.089, "c": 0.091}}}, "measured": ["The measured heat capacity is 17.24 J/(K·mol of atoms), at 298 K (assessed by Robie and Hemingway, U.S. Geological Survey Bulletin 2131, 1995).", "The measured standard entropy is 16.34 J/(K·mol of atoms), at 298 K (assessed by Robie and Hemingway, U.S. Geological Survey Bulletin 2131, 1995).", "A measured heat capacity is at constant pressure, and so tends to lie above one at constant volume. It also includes any share of the spins and of the conduction electrons.", "A measured entropy includes any share of the spins and of the conduction electrons, and what expansion adds, which a value at a fixed volume leaves out.", "Measured: Debye temperature 594 K (wollastonite, from elastic constants).", "Measured: heat capacity 85.24 J/(mol K) (β, wollastonite, triclinic, 298 K).", "Measured: heat capacity 17.1 J/(K·mol of atoms) (wollastonite, presumably 298 K).", "Measured: standard entropy 81.92 J/(mol K) (wollastonite, 298 K).", "Measured: standard entropy 82 J/(mol K), or 16.4 J/(K·mol of atoms) (wollastonite, 298.15 K, calorimetry).", "Measured: standard entropy 16.38 J/(K·mol of atoms) (wollastonite, 298 K)."], "structure": {"cell": {"a": 7.075, "b": 7.32, "c": 7.925, "alpha": 103.42, "beta": 95.33, "gamma": 90.05}, "sites": [["Ca", "2i", 0.0289, 0.2509, 0.0054], ["Ca", "2i", 0.2602, 0.9235, 0.6996], ["Ca", "2i", 0.2633, 0.4293, 0.7039], ["Si", "2i", 0.2302, 0.5462, 0.3152], ["Si", "2i", 0.2308, 0.1119, 0.3149], ["Si", "2i", 0.4434, 0.7763, 0.103], ["O", "2i", 0.0346, 0.5634, 0.1983], ["O", "2i", 0.0357, 0.036, 0.1963], ["O", "2i", 0.2348, 0.1266, 0.5183], ["O", "2i", 0.2358, 0.6328, 0.5199], ["O", "2i", 0.2724, 0.3208, 0.2801], ["O", "2i", 0.2998, 0.731, 0.9288], ["O", "2i", 0.3298, 0.2267, 0.9021], ["O", "2i", 0.4063, 0.6293, 0.2296], ["O", "2i", 0.4075, 0.9877, 0.2273]], "relaxed_in": "r²SCAN", "starting_structure": "a measured one from the Crystallography Open Database"}, "ground_state": {"method": "r²SCAN", "program": "dft", "energy_above_hull_meV_per_atom": 0, "magnetic_order": "none"}, "notes_on_the_results": {"notes": ["The zone's boundary is listed only where a wave doubles the cell. The softest mode there has 43% of its kinetic energy on Ca, 38% on O and 20% on Si, and moves the atoms mostly along a."]}, "run_times": {"this_property": ["r²SCAN single point, 415 runs: from 9 s (30 atoms, 32 k-points) to 38 s (60 atoms, 16 k-points) on 16 vCPUs (AMD EPYC), summing to 2.3 h.", "r²SCAN DFPT permittivity and Born charges with their ground state (30 atoms, 24 k-points, further k-points of its own for the field's response): 25 s on 16 vCPUs (AMD EPYC).", "phonopy, phonon spectrum and thermal properties from given force constants (30 atoms): 17 s on 4 vCPUs (AMD EPYC).", "phonopy, phonon density of states from given force constants (30 atoms): 7 s on 4 vCPUs (AMD EPYC).", "phonopy, phonon dispersion from given force constants (30 atoms): 3 s on 4 vCPUs (AMD EPYC).", "Together these used 38 vCPU-hours."]}}